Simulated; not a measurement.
{"formula": "Ba2YRhO6", "space_group": "Fm-3m", "property": "electric field gradients and quadrupole couplings", "method": {"name": "r²SCAN", "program": "dft", "known_error": "In our tests on 74 crystals, none a known magnet or with a U, 83 quadrupole couplings lay typically 10% from the measured ones, but small ones can be far off, and in four salts with nearly degenerate d orbitals Fe's Mössbauer splittings were mostly 1.6 to 3 times too large."}, "notes": ["The gradients are for atoms at rest. Vzz is the tensor's principal value of largest size. A coupling is the size of eQVzz/h, for the isotope's tabulated quadrupole moment Q (Stone, IAEA, INDC(NDS)-0833, 2021).", "The gradients are those of the magnetic state, whose order, uneven filling of the orbitals or slight distortion can give a site a gradient or an asymmetry that the structure's symmetry forbids. Where it makes a site's atoms differ, the largest is given. An NQR line leaves out the hyperfine field of that order, which would split it.", "The remaining notes are on the crystal's structure and ground state.", "Without a U, r²SCAN can turn an insulating oxide or halide with moments into a metal.", "r²SCAN can give a metal moments that are too large, or that the real one lacks, and can choose the wrong order."], "caution": "The crystal's structure or ground state is in some doubt; see the notes after the results.", "values": {"sites": {"Ba": {"Vzz_1e21_V_per_m2": 0.0}, "Y": {"Vzz_1e21_V_per_m2": 0.0}, "Rh": {"Vzz_1e21_V_per_m2": 0.0}, "O": {"Vzz_1e21_V_per_m2": 6.85, "asymmetry": 0.0, "Vzz_axis": "along ⟨100⟩ (towards a neighbouring Rh)", "isotope": "17O", "quadrupole_coupling_size_MHz": 4.24, "highest_NQR_line_MHz": 1.27}}}, "structure": {"cell": {"a": 8.334}, "sites": [["Ba", "8c", 0.25, 0.25, 0.25], ["Y", "4a", 0, 0, 0], ["Rh", "4b", 0.5, 0.5, 0.5], ["O", "24e", 0.2652, 0, 0]], "relaxed_in": "r²SCAN", "starting_structure": "a calculated one from the Alexandria database"}, "ground_state": {"method": "r²SCAN", "program": "dft", "energy_above_hull_meV_per_atom": 0, "magnetic_order": "ferromagnetic"}, "notes_on_the_results": {"notes": ["Among the atoms of O, Vzz lies along 3 different directions.", "By Löwdin's projections, O's p orbital along the axis of Vzz holds 1.53 electrons, and the two across it 1.70 each on average. These counts move charge from anions to cations, so they compare only between sites with like neighbours, and to about 0.03 electron. In our tests an imbalance of under 0.2 electron followed the gradient poorly.", "The remaining notes are on the crystal's structure and ground state.", "The Rh ions lie on a symmetry axis and, by a rough count from the net moment, may have their d level partly filled. Uniform strains that split it led to no clearly lower state, but no run started from a Jahn–Teller distortion that alternates from ion to ion. So r²SCAN could have missed a gap that needs such a distortion, or an order of the orbitals or charges.", "The ground state leaves out spin–orbit coupling, which is strong on Rh, and can change or remove the moments, and with them the order and any gap."]}, "run_times": {"this_property": ["r²SCAN single point with electric field gradients, 2 runs (10 atoms, spin-polarised): 14 s (11×11×11 k-mesh) and 18 s (14×14×14 k-mesh) on 16 vCPUs (AMD EPYC).", "r²SCAN single point (10 atoms, 1,024 k-points, spin-polarised): 24 s on 4 vCPUs (AMD EPYC).", "Together these used 10 vCPU-minutes."]}}